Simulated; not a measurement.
{"formula": "NbFeRuIr", "space_group": "Pmmm", "property": "altermagnetism and spin splitting", "method": {"name": "r²SCAN", "program": "dft", "known_error": "Its classing of a given order agreed with a second analysis for all 137 antiferromagnets in our tests, so it is as sure as the calculated order and structure."}, "notes": ["The values leave out spin–orbit coupling.", "The remaining notes are on the crystal's structure and ground state.", "r²SCAN puts the magnetic metals Cr, Fe and Co too low in energy beside many of their compounds, so one that has been made can seem unstable, most of all where that element is among its competing phases.", "r²SCAN can give a metal moments that are too large, or that the real one lacks, and can choose the wrong order."], "values": {"is_altermagnet": false, "largest_spin_moment_within_a_sphere_μB": 2.92}, "structure": {"cell": {"a": 3.565, "b": 3.964, "c": 4.061}, "sites": [["Nb", "1a", 0, 0, 0], ["Fe", "1g", 0, 0.5, 0.5], ["Ru", "1f", 0.5, 0.5, 0], ["Ir", "1d", 0.5, 0, 0.5]], "relaxed_in": "r²SCAN", "starting_structure": "a calculated one from the Alexandria database"}, "ground_state": {"method": "r²SCAN", "program": "dft", "energy_above_hull_meV_per_atom": 67, "magnetic_order": "antiferromagnetic"}, "notes_on_the_results": {"notes": ["In the calculated order, spins are parallel out to 3.57 Å, and opposed in all of the Fe–Fe pairs at 3.96 Å and in all at 4.06 Å. The real crystal's pattern can be another.", "It isn't an altermagnet, since a translation takes one spin's atoms to the other's, which makes the two spins' bands the same at every k-point. None of the orders that were searched is one."]}}